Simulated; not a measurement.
{"subject": "A step of wet etching: the Ge–Cl bond of Ge(OH)₃–Cl, attacked in water by HF with H₃O⁺, with 3 further water molecules", "context": "The molecule can be a dissolved product of etching. The etchant is met in acidified HF. Clusters and etchants are crossed systematically, so this needn't be a workable etch, and one step's rate isn't a film's etch rate.", "cluster_smiles": "[OH][Ge:1]([OH])([OH])[Cl:2]", "etchant_smiles": "[FH:3].[OH3+]", "numbered_atoms": "1 is the centre, 2 leaves it, and 3 or an atom like it attacks. Protons on N, O, S and halogens are free to move, so the names are of the starting forms.", "total_charge": 1, "method": {"search": "A learned potential (OrbMol-v2), with a correction for the solvent that we fitted to DFT, searched at random for the complexes, intermediates and saddles, with protons passing directly or by way of the other molecules. It kept only paths on which the named etchant breaks the named bond, though a water may bind the centre too, and which leave the cluster's other bonds whole. So an attack by another of the molecules, on another bond or on a capping group may be faster. Most of that search ran on a quicker network that we taught to copy the potential, which then refined the lowest. All structures are closed shells, so no path by way of radicals, or of the solid's own electrons and holes, was searched.", "structures_and_vibrations": "B3LYP-D4 in PySCF, in a C-PCM continuum of water with SMD's radii (but at least 2 Å for metals), then converged the lowest candidates, followed each saddle downhill to both its ends by relaxations in short steps, and gave the vibrations, by differences of its forces. Its basis is def2-SVP on H to F, and def2-TZVP on heavier atoms without the main groups' f functions, with diffuse functions on N, chalcogens and halogens. Every structure, vibration and energy here is from DFT or beyond. ", "energies": "Final energies are single points by PySCF, in the def2-TZVPD basis with density fitting, in SMD's continuum of water at 25 °C, with SMD18's radii for Br and I and at least 2 Å for each metal. Elements past Kr have def2's scalar-relativistic core potentials, and there is no other relativity, no spin–orbit coupling and no counterpoise correction. The second continuum is C-PCM, with 1.2 times the van der Waals radii (1.32 Å for H, and at least 2.4 Å for metals) and no surface tensions. The values in a vacuum are on the same structures. There most ions with two or more negative charges don't bind their last electrons, which only the basis holds in. CCSD(T) is a composite estimate of its basis limit in a vacuum, with ωB97M-V's solvation energy added: Hartree–Fock in quadruple zeta, MP2's correlation extrapolated from triple and quadruple zeta (both by PySCF), and Psi4's DLPNO-CCSD(T) less its local MP2 in triple zeta, with its normal cut-offs, but for a tight one on pairs and looser ones on triples. The bases are jun-cc-pV(n+d)Z for H, B to F and Al to Cl, cc-pwCVnZ for the d block, and aug-cc-pwCVnZ less its highest diffuse shell for the heavier p block, with core potentials from Cu on. The d block's outer cores and the heavier p block's d shells are correlated, and other cores are frozen. On 14 small reactions of ours, the local approximation was 0.014 eV (0.6% of their mean size) from canonical CCSD(T) on average, and at most 0.04 eV (3%), and bound every complex a little too weakly.", "charges_and_bond_orders": "Charges, Wiberg's bond orders (both in intrinsic atomic orbitals) and frontier levels are ωB97M-V's in SMD. Atoms are numbered by their lines in that point's own structure, and angles are in degrees.", "free_energies": "A free energy adds to each method's energy the zero-point and thermal terms of a rigid rotor and harmonic oscillator, with Grimme's free-rotor entropy for soft modes, at 1 mol/L. Each state is the lowest arrangement that was found for it, with no symmetry number or entropy of conformers, so values are for one bond. Changes of conformer and of hydrogen bonds, the moves of protons away from an intermediate's centre or within the reactants' and products' complexes, and a metal's uptake of water are all taken to be fast.", "barriers_and_rates": "The barrier is the largest rise in free energy along the path, from the separate reactants, their complex, or any intermediate that is reached before that rise's top. B3LYP-D4, with estimated thermal terms, judges which minima off the path are so reached. But where such a minimum seemed deep enough to raise the barrier, and its way in lay within about 30 kJ/mol of that top, ωB97M-V at 25 °C settles it for all methods. Every method's barrier is along the path that is lowest by ωB97M-V, which needn't be its own lowest. Rates are Eyring's, with no tunnelling or recrossing. The continuum is that of pure water at 25 °C at every temperature, which is a rough stand-in for a hot or concentrated bath, and its own entropy is counted in the energy. Bringing molecules together costs a gas's entropy here, so a barrier from the separate reactants probably grows too fast with temperature, by roughly 15 kJ/mol in 100 K, and these rates give no reliable activation energy."}, "known_errors": "These calculations missed their check against measurements, in every method. On 31 measured rates of molecules in water, ωB97M-V's barriers are 13 kJ/mol (17%) off on average, which is over a hundredfold in rate. It orders 49 of 53 clearly different pairs of molecules' rates rightly, but its differences are about as far off as the measured ones are large. Against 19 etch rates of Si, Ge and their compounds, each taken as one site's barrier, it's 27 kJ/mol (30%) off, and orders only 16 of 21 clear pairs rightly, so it doesn't predict selectivities. Its 22 activation energies are 30 kJ/mol (51%) too low on average. No molecule tested an oxidation, fluoride's attack on Si, or any bond of Si or Ge but Si–O, and nothing tested HfO₂, ZrO₂, a low-k film or any III–V compound but AlN. In our own tests, three new searches in place of the one, with an earlier and less thorough way of following them up, moved 102 barriers by 4 kJ/mol (6%) on average, 13 of them by over 10, and by at most 26. Converging and vibrating the structures again in a triple-zeta basis on every atom moved 21 smaller cases' barriers by 1.2 kJ/mol (1.4%) on average, and by at most 4. The forces leave out the grid's response. Adding it, on a finer grid, moved 34 structures' free energies by 0.3 kJ/mol on average (0.4% of a typical barrier), and by at most 3.", "separate_reactants": {"about": "The zero of every level is the cluster alone at 1 mol/L, and the etchant together with its waters at 1 mol/L, each in the continuum. That leaves out the coming together of HF and H₃O⁺ from a dilute bath, whose free energy is +21 kJ/mol by ωB97M-V at 1 mol/L, from three waters round each.", "cluster": {"centre": "Ge2", "centre's_charge": 1.64, "centre's_neighbours": [{"atoms": "Ge2–Cl5", "group": "Cl, which leaves", "length_ang": 2.171, "bond_order": 0.84, "charge": -0.35, "hydrogen_bonds_accepted": 0}, {"atoms": "Ge2–O1", "group": "OH", "length_ang": 1.762, "bond_order": 0.8, "charge": -0.85, "hydrogen_bonds_accepted": 0, "angle_from_the_leaving_atom": 112}, {"atoms": "Ge2–O3", "group": "OH", "length_ang": 1.767, "bond_order": 0.79, "charge": -0.86, "hydrogen_bonds_accepted": 0, "angle_from_the_leaving_atom": 110}, {"atoms": "Ge2–O4", "group": "OH", "length_ang": 1.772, "bond_order": 0.78, "charge": -0.86, "hydrogen_bonds_accepted": 0, "angle_from_the_leaving_atom": 109}], "highest_filled_eV": -11.541, "lowest_empty_eV": 0.35}, "etchant_with_its_waters": {"molecules": "HF + H₃O⁺ + 3 H₂O", "highest_filled_eV": -12.274, "imaginary_modes_counted_as_real_per_cm": ["30i"]}}, "mechanism": "associative: the centre takes a new group, and the bond breaks afterwards", "lowest_path_found": [{"point": "the reactants' complex", "molecules": "GeH₃O₃Cl + HF + H₃O⁺ + 3 H₂O", "free_energy_at_25_C_kJ_per_mol": {"ωB97M-V": 24.1, "PBE0-D3(BJ)": 20.4, "r²SCAN-D4": 22.7, "LC-ωPBE-D3(BJ)": 27.0, "ωB97M-V in C-PCM": 30.6}, "energy_without_thermal_terms_by_ωB97M-V_kJ_per_mol": -46.4, "centre": "Ge2", "centre's_charge": 1.63, "centre's_neighbours": [{"atoms": "Ge2–Cl5", "group": "Cl, which leaves", "length_ang": 2.15, "bond_order": 0.9, "charge": -0.31, "hydrogen_bonds_accepted": 0}, {"atoms": "Ge2–O1", "group": "OH", "length_ang": 1.776, "bond_order": 0.76, "charge": -0.82, "hydrogen_bonds_accepted": 1, "angle_from_the_leaving_atom": 111}, {"atoms": "Ge2–O3", "group": "OH", "length_ang": 1.758, "bond_order": 0.83, "charge": -0.87, "hydrogen_bonds_accepted": 0, "angle_from_the_leaving_atom": 106}, {"atoms": "Ge2–O4", "group": "OH", "length_ang": 1.787, "bond_order": 0.73, "charge": -0.81, "hydrogen_bonds_accepted": 1, "angle_from_the_leaving_atom": 111}]}, {"point": "saddle 1", "what": "Between the two ends of its descents, Ge2–F6 forms and H14 moves from F6 to O7.", "unstable_mode_per_cm": "141i", "that_mode_mostly_changes": ["Ge2–F6", "O7–H14", "F6–H14"], "free_energy_at_25_C_kJ_per_mol": {"ωB97M-V": 28.7, "PBE0-D3(BJ)": 31.9, "r²SCAN-D4": 26.8, "LC-ωPBE-D3(BJ)": 33.6, "ωB97M-V in C-PCM": 30.7}, "energy_without_thermal_terms_by_ωB97M-V_kJ_per_mol": -36.4, "centre": "Ge2", "centre's_charge": 1.62, "centre's_neighbours": [{"atoms": "Ge2–Cl5", "group": "Cl, which leaves", "length_ang": 2.173, "bond_order": 0.84, "charge": -0.36, "hydrogen_bonds_accepted": 0}, {"atoms": "Ge2–O1", "group": "OH", "length_ang": 1.785, "bond_order": 0.74, "charge": -0.82, "hydrogen_bonds_accepted": 1, "angle_from_the_leaving_atom": 100}, {"atoms": "Ge2–O3", "group": "OH", "length_ang": 1.796, "bond_order": 0.71, "charge": -0.81, "hydrogen_bonds_accepted": 1, "angle_from_the_leaving_atom": 100}, {"atoms": "Ge2–O4", "group": "OH", "length_ang": 1.769, "bond_order": 0.8, "charge": -0.85, "hydrogen_bonds_accepted": 0, "angle_from_the_leaving_atom": 102}, {"atoms": "Ge2–F6", "group": "F", "length_ang": 2.422, "bond_order": 0.14, "charge": -0.58, "hydrogen_bonds_accepted": 1, "angle_from_the_leaving_atom": 179}], "other_changing_bonds": [{"atoms": "F6–H14", "length_ang": 1.139, "bond_order": 0.41}, {"atoms": "O7–H14", "length_ang": 1.209, "bond_order": 0.41}]}, {"point": "intermediate 1", "what": "an adduct", "molecules": "GeH₃O₃ClF⁻ + 2 H₃O⁺ + 2 H₂O", "free_energy_at_25_C_kJ_per_mol": {"ωB97M-V": 18.6, "PBE0-D3(BJ)": 22.6, "r²SCAN-D4": 14.4, "LC-ωPBE-D3(BJ)": 28.5, "ωB97M-V in C-PCM": 30.1}, "energy_without_thermal_terms_by_ωB97M-V_kJ_per_mol": -67.0, "centre": "Ge2", "centre's_charge": 1.66, "centre's_neighbours": [{"atoms": "Ge2–Cl5", "group": "Cl, which leaves", "length_ang": 2.358, "bond_order": 0.6, "charge": -0.52, "hydrogen_bonds_accepted": 0}, {"atoms": "Ge2–O1", "group": "OH", "length_ang": 1.817, "bond_order": 0.68, "charge": -0.8, "hydrogen_bonds_accepted": 1, "angle_from_the_leaving_atom": 91}, {"atoms": "Ge2–O3", "group": "OH", "length_ang": 1.787, "bond_order": 0.77, "charge": -0.86, "hydrogen_bonds_accepted": 0, "angle_from_the_leaving_atom": 93}, {"atoms": "Ge2–O4", "group": "OH", "length_ang": 1.817, "bond_order": 0.68, "charge": -0.8, "hydrogen_bonds_accepted": 1, "angle_from_the_leaving_atom": 91}, {"atoms": "Ge2–F6", "group": "F", "length_ang": 1.843, "bond_order": 0.48, "charge": -0.6, "hydrogen_bonds_accepted": 1, "angle_from_the_leaving_atom": 179}]}, {"point": "saddle 2", "what": "Between the two ends of its descents, Ge2–Cl5 breaks.", "unstable_mode_per_cm": "83i", "that_mode_mostly_changes": ["Ge2–Cl5"], "free_energy_at_25_C_kJ_per_mol": {"ωB97M-V": 43.4, "PBE0-D3(BJ)": 46.3, "r²SCAN-D4": 42.3, "LC-ωPBE-D3(BJ)": 53.3, "ωB97M-V in C-PCM": 59.4}, "energy_without_thermal_terms_by_ωB97M-V_kJ_per_mol": -38.3, "centre": "Ge2", "centre's_charge": 1.84, "centre's_neighbours": [{"atoms": "Ge2–Cl5", "group": "Cl, which leaves", "length_ang": 3.203, "bond_order": 0.1, "charge": -0.75, "hydrogen_bonds_accepted": 3}, {"atoms": "Ge2–O1", "group": "OH", "length_ang": 1.782, "bond_order": 0.74, "charge": -0.81, "hydrogen_bonds_accepted": 1, "angle_from_the_leaving_atom": 70}, {"atoms": "Ge2–O3", "group": "OH", "length_ang": 1.758, "bond_order": 0.82, "charge": -0.85, "hydrogen_bonds_accepted": 0, "angle_from_the_leaving_atom": 94}, {"atoms": "Ge2–O4", "group": "OH", "length_ang": 1.782, "bond_order": 0.74, "charge": -0.81, "hydrogen_bonds_accepted": 1, "angle_from_the_leaving_atom": 70}, {"atoms": "Ge2–F6", "group": "F", "length_ang": 1.748, "bond_order": 0.64, "charge": -0.57, "hydrogen_bonds_accepted": 0, "angle_from_the_leaving_atom": 162}]}, {"point": "the products' complex", "molecules": "GeH₃O₃F + Cl⁻ + 2 H₃O⁺ + 2 H₂O", "free_energy_at_25_C_kJ_per_mol": {"ωB97M-V": 39.8, "PBE0-D3(BJ)": 39.5, "r²SCAN-D4": 36.2, "LC-ωPBE-D3(BJ)": 48.7, "ωB97M-V in C-PCM": 61.9}, "energy_without_thermal_terms_by_ωB97M-V_kJ_per_mol": -46.9, "centre": "Ge2", "centre's_charge": 1.86, "centre's_neighbours": [{"atoms": "Ge2–Cl5", "group": "Cl, which leaves", "length_ang": 3.704, "bond_order": 0, "charge": -0.72, "hydrogen_bonds_accepted": 3}, {"atoms": "Ge2–O1", "group": "OH", "length_ang": 1.762, "bond_order": 0.8, "charge": -0.83, "hydrogen_bonds_accepted": 1}, {"atoms": "Ge2–O3", "group": "OH", "length_ang": 1.767, "bond_order": 0.79, "charge": -0.83, "hydrogen_bonds_accepted": 1}, {"atoms": "Ge2–O4", "group": "OH", "length_ang": 1.769, "bond_order": 0.77, "charge": -0.81, "hydrogen_bonds_accepted": 1}, {"atoms": "Ge2–F6", "group": "F", "length_ang": 1.754, "bond_order": 0.64, "charge": -0.56, "hydrogen_bonds_accepted": 0}]}], "barrier": {"at_25_C_kJ_per_mol": {"ωB97M-V": 43.4, "PBE0-D3(BJ)": 46.3, "r²SCAN-D4": 42.3, "LC-ωPBE-D3(BJ)": 53.3, "ωB97M-V in C-PCM": 61.9}, "range_over_the_methods_kJ_per_mol": 19.6, "that_range_as_percent_of_ωB97M-V's_barrier": 45, "by_ωB97M-V_it_runs": "from the separate reactants to saddle 2", "its_parts_by_ωB97M-V_kJ_per_mol": {"energy_in_a_vacuum": 6.5, "the_continuum": -44.9, "zero_point_energy": 24.4, "thermal_enthalpy": -3.4, "minus_T_times_entropy": 60.7}, "the_same_rise_by_the_structures'_B3LYP-D4_kJ_per_mol": 43.3}, "rates": [{"celsius": 25, "barrier_by_ωB97M-V_kJ_per_mol": 43.4, "log10_of_the_rate_per_second_with_1_mol_per_L_of_etchant_with_its_parts_together": {"ωB97M-V": 5.2, "PBE0-D3(BJ)": 4.7, "r²SCAN-D4": 5.4, "LC-ωPBE-D3(BJ)": 3.5, "ωB97M-V in C-PCM": 2.0}}, {"celsius": 80, "barrier_by_ωB97M-V_kJ_per_mol": 54.9, "log10_of_the_rate_per_second_with_1_mol_per_L_of_etchant_with_its_parts_together": {"ωB97M-V": 4.7, "PBE0-D3(BJ)": 4.3, "r²SCAN-D4": 4.9, "LC-ωPBE-D3(BJ)": 3.3, "ωB97M-V in C-PCM": 2.0}}], "other_minima": [{"point": "intermediate 2", "what": "an adduct", "molecules": "GeH₄O₃ClF + H₃O⁺ + 3 H₂O", "free_energy_at_25_C_kJ_per_mol": {"ωB97M-V": 3.9, "PBE0-D3(BJ)": 11.4, "r²SCAN-D4": 5.3, "LC-ωPBE-D3(BJ)": 11.3, "ωB97M-V in C-PCM": 3.0}, "energy_without_thermal_terms_by_ωB97M-V_kJ_per_mol": -72.2, "centre": "Ge2", "centre's_charge": 1.64, "centre's_neighbours": [{"atoms": "Ge2–Cl5", "group": "Cl, which leaves", "length_ang": 2.185, "bond_order": 0.82, "charge": -0.36, "hydrogen_bonds_accepted": 0}, {"atoms": "Ge2–O1", "group": "OH", "length_ang": 1.804, "bond_order": 0.69, "charge": -0.81, "hydrogen_bonds_accepted": 1, "angle_from_the_leaving_atom": 118}, {"atoms": "Ge2–O3", "group": "OH", "length_ang": 1.781, "bond_order": 0.77, "charge": -0.86, "hydrogen_bonds_accepted": 0, "angle_from_the_leaving_atom": 121}, {"atoms": "Ge2–O4", "group": "OH₂", "length_ang": 1.997, "bond_order": 0.41, "charge": -0.69, "hydrogen_bonds_accepted": 0, "angle_from_the_leaving_atom": 89}, {"atoms": "Ge2–F6", "group": "F", "length_ang": 1.832, "bond_order": 0.52, "charge": -0.62, "hydrogen_bonds_accepted": 0, "angle_from_the_leaving_atom": 93}]}], "ways_into_side_wells": [{"from": "intermediate 1", "to": "intermediate 2", "point": "saddle 3", "what": "Between the two ends of its descents, H17 moves from O9 to O1.", "unstable_mode_per_cm": "316i", "that_mode_mostly_changes": ["O9–H17", "O1–H17"], "free_energy_at_25_C_kJ_per_mol": {"ωB97M-V": 29.6, "PBE0-D3(BJ)": 34.0, "r²SCAN-D4": 23.8, "LC-ωPBE-D3(BJ)": 37.4, "ωB97M-V in C-PCM": 39.7}, "energy_without_thermal_terms_by_ωB97M-V_kJ_per_mol": -44.4, "centre": "Ge2", "centre's_charge": 1.66, "centre's_neighbours": [{"atoms": "Ge2–Cl5", "group": "Cl, which leaves", "length_ang": 2.274, "bond_order": 0.69, "charge": -0.46, "hydrogen_bonds_accepted": 0}, {"atoms": "Ge2–O1", "group": "OH₂", "length_ang": 1.871, "bond_order": 0.57, "charge": -0.71, "hydrogen_bonds_accepted": 0, "angle_from_the_leaving_atom": 89}, {"atoms": "Ge2–O3", "group": "OH", "length_ang": 1.812, "bond_order": 0.7, "charge": -0.82, "hydrogen_bonds_accepted": 1, "angle_from_the_leaving_atom": 92}, {"atoms": "Ge2–O4", "group": "OH", "length_ang": 1.783, "bond_order": 0.78, "charge": -0.86, "hydrogen_bonds_accepted": 0, "angle_from_the_leaving_atom": 93}, {"atoms": "Ge2–F6", "group": "F", "length_ang": 1.866, "bond_order": 0.47, "charge": -0.61, "hydrogen_bonds_accepted": 1, "angle_from_the_leaving_atom": 174}], "other_changing_bonds": [{"atoms": "O1–H17", "length_ang": 1.16, "bond_order": 0.46}, {"atoms": "O9–H17", "length_ang": 1.259, "bond_order": 0.37}]}], "net_reaction": {"about": "That bond's reaction with the neutral reagent, between separate molecules in the continuum with no explicit water, each at 1 mol/L but for water, which is pure. Against eight measured equilibria, ωB97M-V's net reactions are 28 kJ/mol (109%) too favourable for the four in which HF replaces a borate's OH, and 6 (47%) off on average for the rest. Against the NBS tables (Wagman et al., J. Phys. Chem. Ref. Data 11, Suppl. 2, 1982), ωB97M-V in SMD hydrates a lone HF 14 kJ/mol (43%) too weakly, and a water 4 kJ/mol (16%) too strongly, which by itself makes the side with HF too high.", "smiles": "F + [OH][Ge]([OH])([OH])[Cl] >> Cl + [OH][Ge]([OH])([OH])[F]", "free_energy_at_25_C_kJ_per_mol": {"ωB97M-V": 4.4, "PBE0-D3(BJ)": 10.8, "r²SCAN-D4": 3.9, "LC-ωPBE-D3(BJ)": 3.2, "CCSD(T)": 6.5, "ωB97M-V in C-PCM": 2.9}, "energy_without_thermal_terms_by_ωB97M-V_kJ_per_mol": 11.5}, "other_saddles_or_held_points": {"about": "These are the structures' own B3LYP-D4 energies, with no thermal terms, above the reactants' complex. None is on the paths above.", "list": [{"between": ["the products' complex", "intermediate 2"], "is_a_saddle": true, "energy_kJ_per_mol": 28.5, "changing_bonds_ang": ["Ge–Cl 2.77"]}, {"between": ["the reactants' complex", "intermediate 2"], "is_a_saddle": true, "energy_kJ_per_mol": 42.5, "changing_bonds_ang": ["Ge–F 2.32", "O–H 1.08", "F–H 1.16", "O–H 1.18", "O–H 1.39"]}]}, "starts_in_the_search": 10171, "series": ["Ge(OH)₃ bound to a bridge or a halogen, in which what changes is the group that leaves", "Ge(OH)₃–Cl with each etchant"], "structures_ang": {"the separate cluster": ["O 0.590 1.147 -1.328", "Ge 0.147 0.067 -0.007", "O 0.781 -1.487 -0.559", "O -1.613 0.130 0.190", "Cl 1.104 0.650 1.852", "H 0.267 2.055 -1.202", "H 0.659 -2.202 0.088", "H -1.935 -0.360 0.966"], "the reactants' complex": ["O 2.280 -0.001 -0.653", "Ge 2.203 0.167 1.114", "O 1.470 1.662 1.675", "O 1.254 -1.289 1.530", "Cl 4.165 0.097 1.991", "F -1.060 2.080 -1.749", "O 0.025 0.017 -2.241", "O -1.307 -0.906 1.043", "O -1.765 -1.881 -1.323", "O -1.156 1.647 0.875", "H 2.819 0.687 -1.081", "H 0.515 1.723 1.407", "H 1.345 -1.565 2.459", "H -0.580 1.170 -1.983", "H -1.540 -2.823 -1.410", "H 0.812 -0.052 -1.648", "H -0.583 -0.713 -1.976", "H -0.348 -1.143 1.243", "H -1.327 0.120 0.970", "H -1.533 -1.299 0.134", "H -2.673 -1.797 -1.658", "H -1.813 2.177 1.353", "H -1.201 1.921 -0.074"], "saddle 1": ["O -1.009 1.694 -0.720", "Ge -2.174 0.577 0.041", "O -1.562 -1.081 0.364", "O -3.318 1.243 1.215", "Cl -3.462 0.176 -1.662", "F -0.716 0.976 1.933", "O 1.619 0.739 1.849", "O 2.451 -1.415 0.457", "O 0.448 -1.727 -1.204", "O 0.513 0.369 -2.612", "H -0.406 2.074 -0.058", "H -1.170 -1.121 1.255", "H -2.856 1.473 2.040", "H 0.415 0.851 1.877", "H 0.491 -0.901 -1.844", "H 2.008 1.514 1.408", "H 1.914 -0.060 1.328", "H 1.252 -1.663 -0.593", "H 3.296 -1.236 0.009", "H -0.356 -1.562 -0.614", "H 2.621 -2.184 1.028", "H -0.034 0.960 -2.041", "H 0.036 0.302 -3.455"], "intermediate 1": ["O -0.102 -1.439 -1.382", "Ge 1.349 -1.592 -0.300", "O 2.839 -2.391 -0.877", "O 1.296 -0.780 1.324", "Cl 0.502 -3.589 0.624", "F 1.976 -0.010 -1.009", "O -2.479 0.778 1.084", "O 0.567 2.226 -0.842", "O 0.032 1.432 1.579", "O -1.484 0.711 -1.364", "H -0.686 -2.212 -1.298", "H 2.837 -3.334 -0.646", "H 1.035 -1.405 2.021", "H 0.544 0.539 1.520", "H -1.974 0.717 -0.483", "H -3.176 1.426 1.285", "H -2.788 -0.069 1.449", "H 0.870 3.074 -1.203", "H 1.258 1.547 -1.029", "H 0.258 1.915 0.718", "H -0.947 1.203 1.510", "H -0.955 -0.174 -1.397", "H -0.773 1.427 -1.282"], "saddle 2": ["O 0.163 -1.378 -1.473", "Ge 1.620 -1.353 -0.448", "O 2.619 -2.795 -0.573", "O 1.466 -0.702 1.203", "Cl -0.763 -2.847 1.085", "F 2.586 -0.124 -1.230", "O -2.053 0.035 1.015", "O 0.182 2.704 -0.793", "O 0.063 1.467 1.522", "O -1.397 0.702 -1.420", "H -0.462 -2.015 -1.056", "H 2.216 -3.578 -0.159", "H 0.866 -1.311 1.690", "H 0.724 0.703 1.418", "H -1.808 0.493 -0.515", "H -1.763 -0.909 1.109", "H -2.927 0.109 1.431", "H -0.130 3.621 -0.874", "H 1.056 2.679 -1.220", "H 0.157 2.037 0.692", "H -0.837 1.004 1.445", "H -0.749 -0.067 -1.563", "H -0.828 1.526 -1.284"], "the products' complex": ["O 1.786 -0.279 -1.160", "Ge 1.523 -1.376 0.194", "O -0.066 -2.148 0.172", "O 1.787 -0.442 1.673", "Cl -0.547 -1.495 -2.876", "F 2.744 -2.635 0.174", "O -1.924 -0.245 1.027", "O 0.409 2.095 -0.685", "O -0.068 1.415 1.773", "O -1.737 0.785 -1.350", "H 1.215 -0.563 -1.917", "H -0.388 -2.189 -0.764", "H 1.967 -0.984 2.462", "H 0.689 0.761 1.901", "H -1.957 0.388 -0.440", "H -1.405 -1.072 0.890", "H -2.741 -0.481 1.495", "H 0.706 2.954 -1.025", "H 1.092 1.423 -0.923", "H 0.125 1.841 0.869", "H -0.880 0.826 1.613", "H -1.384 0.019 -1.918", "H -0.946 1.402 -1.185"], "intermediate 2": ["O 1.162 -0.882 1.068", "Ge 0.737 -2.109 -0.185", "O 1.476 -2.061 -1.805", "O -0.561 -0.791 -0.936", "Cl -0.941 -3.444 0.230", "F 1.969 -3.290 0.481", "O 0.199 2.942 0.432", "O -0.392 0.980 1.912", "O 0.582 1.424 -1.833", "O -2.534 -0.001 0.733", "H 1.811 -1.234 1.701", "H 2.256 -2.640 -1.831", "H -0.139 0.051 -1.289", "H -1.321 -0.524 -0.351", "H 0.407 2.501 -0.427", "H -0.137 1.819 1.347", "H 1.009 3.407 0.696", "H 0.249 0.239 1.624", "H -1.291 0.676 1.581", "H 0.181 1.768 -2.649", "H 1.512 1.255 -2.059", "H -3.038 -0.699 1.185", "H -3.195 0.613 0.374"], "saddle 3": ["O 0.250 1.287 -1.132", "Ge 1.587 -0.014 -1.279", "O 1.223 -1.712 -0.763", "O 3.205 0.495 -1.829", "Cl 0.882 -0.437 -3.398", "F 1.997 0.436 0.485", "O -1.021 -1.858 0.604", "O 0.061 -0.174 2.271", "O -1.169 1.653 0.790", "O -2.864 -0.386 -0.349", "H -0.312 1.347 -1.926", "H 1.770 -1.942 0.009", "H 3.737 0.778 -1.066", "H -0.244 -1.883 -0.041", "H -0.670 -1.294 1.369", "H -2.882 -0.354 -1.320", "H -0.398 1.483 -0.191", "H 0.234 -0.281 3.219", "H 0.924 -0.010 1.827", "H -0.806 1.092 1.530", "H -1.171 2.577 1.092", "H -2.553 0.497 -0.067", "H -1.780 -1.302 0.165"]}, "run_times": ["search by a learned potential (OrbMol-v2) plus a model of solvation, 3 runs (15 to 23 atoms): 225 to 1,671 s each on 16 vCPUs (AMD EPYC, Intel Xeon).", "convergence of saddles, with the descents to their ends, by B3LYP-D4 in C-PCM water, in PySCF, 5 runs (23 atoms): 164 to 569 s each on 8 vCPUs (AMD EPYC, Intel Xeon).", "relaxation of the lowest candidates by B3LYP-D4 in C-PCM water, in PySCF, 5 runs (23 atoms): 254 to 346 s each on 8 vCPUs (AMD EPYC, Intel Xeon).", "vibrations by B3LYP-D4 in C-PCM water, in PySCF, 8 runs (23 atoms): 463 to 704 s each on 16 vCPUs (AMD EPYC).", "def2-TZVPD single points in PySCF, in four functionals in SMD water, and in ωB97M-V also in C-PCM and a vacuum, 16 runs (2 to 23 atoms): 9 to 857 s each on 4 vCPUs (AMD EPYC, Intel Xeon).", "search by a learned potential (OrbMol-v2) plus a model of solvation, 4 runs (2 to 8 atoms): 9 to 186 s each on 4 vCPUs (AMD EPYC).", "relaxation of the lowest candidates by B3LYP-D4 in C-PCM water, in PySCF, 9 runs (2 to 15 atoms): 12 to 165 s each on 4 vCPUs (AMD EPYC, Intel Xeon).", "vibrations by B3LYP-D4 in C-PCM water, in PySCF, 5 runs (2 to 15 atoms): 7 to 311 s each on 4 vCPUs (AMD EPYC)."]}